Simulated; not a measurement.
{"formula": "Co2Ga2Sn", "space_group": "P-3m1", "property": "magnetic ground state among collinear orders", "method": {"name": "r²SCAN", "program": "dft", "known_error": "On metals of V to Ni other than oxides and halides in our tests, it told rightly whether a magnet has a net moment or is an antiferromagnet in 82 of 96, made strong magnets' net moments 14% too large on average, and gave moments to 13 of 22 that have no magnetic order. Its competing phases and elements may have used one too. Put on one zero, their energies agreed within 0.13 meV per atom in nine of ten, but about one magnetic run in fifty ended in another state."}, "notes": ["The moments are spins alone, and a site's is that within a sphere whose radius is about 0.4 of its atom's shortest bond.", "The values with spin–orbit coupling rest on a further run, with no atom moved and the spins started along c. All the others leave it out.", "r²SCAN puts the magnetic metals Cr, Fe and Co too low in energy beside many of their compounds, so one that has been made can seem unstable, most of all where that element is among its competing phases. r²SCAN puts grey tin, the reference for Sn, about 0.1 eV per atom too far below white tin, the metal (against the real difference in Mehl et al., arXiv:2010.07168). So a metal's formation energy can be about 0.1 eV too high for each Sn atom, as our fit to measured intermetallics also finds, with a wide scatter. That changes its energy above the hull only where elemental Sn is a competing phase.", "r²SCAN can give a metal moments that are too large, or that the real one lacks, and can choose the wrong order."], "caution": "Some of these results are doubtful; see the notes after them.", "structure": {"cell": {"a": 4.2, "c": 4.875}, "sites": [["Co", "2d", "1/3", "2/3", 0.143], ["Ga", "2d", "1/3", "2/3", 0.6332], ["Sn", "1a", 0, 0, 0]], "relaxed_in": "r²SCAN", "starting_structure": "a guess, made by putting other elements into a known structure and scaling its cell"}, "values": {"magnetic_order": "antiferromagnetic", "kind_of_order_is_decided_in_this_method": true, "net_moment_μB_per_formula_unit": 0.0, "site_moments_μB": {"Co": [0.64, -0.64]}, "with_spin_orbit": {"sizes_of_spin_moments_μB": {"Co": 0.6}}, "without_it_on_the_same_k_points": {"sizes_of_spin_moments_μB": {"Co": 0.61}}, "list_of_orders": [{"order": "the ground state's order (spins opposed in 2/3 of the Co–Co pairs at 2.79 Å)", "energy_meV_per_magnetic_atom": -3.3}, {"order": "parallel spins (0.2 μB on Co)", "energy_meV_per_magnetic_atom": 0}]}, "ground_state": {"method": "r²SCAN", "program": "dft", "energy_above_hull_meV_per_atom": 126}, "notes_on_the_results": {"notes": ["By their coarse meshes of k-points, the list's energies can be several meV off.", "Spins are opposed in 2/3 of the Co–Co pairs at 2.80 Å. The spins form alternating (110) layers, 2.1 Å apart.", "This is the lowest state found from ten collinear starts. The list's distances and energies, per Co, are from rougher runs with fewer k-points, on the structure relaxed from parallel spins. With the two compared states relaxed and with the full k-points, this state lies 4.9 meV per Co below the state without moments.", "In its magnetic order, a distortion strains the crystal by up to 0.4% and shifts atoms by up to 0.01 Å, which is averaged out in the structure that is given."]}}